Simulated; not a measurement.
{"formula": "C15H18N2", "space_group": "P-1", "property": "effective masses", "method": {"name": "r²SCAN+rVV10 without spin–orbit coupling or phonons, as the bare bands' conductivity masses, averaged over each edge's carriers at 300 K", "program": "The DFT code and BoltzTraP2 26.3.1"}, "notes": ["A carrier's mass is the harmonic mean over directions.", "The distance to the next band is the least at one k-point, among the states within 0.1 eV of the edge.", "Coordinates of k are in the reciprocal axes of the conventional cell.", "The remaining notes are on the crystal's structure and ground state.", "In a crystal of molecules, the gap in r²SCAN+rVV10 was typically 35 to 45% narrower than by G₀W₀ in our tests."], "structure": {"cell": {"a": 7.258, "b": 7.995, "c": 10.759, "alpha": 81.4, "beta": 77.14, "gamma": 86.98}, "sites": [["C", "2i", 0.0125, 0.2333, 0.4699], ["C", "2i", 0.0273, 0.5249, 0.6823], ["C", "2i", 0.0913, 0.3525, 0.3644], ["C", "2i", 0.1772, 0.7506, 0.4752], ["C", "2i", 0.1961, 0.9301, 0.1273], ["C", "2i", 0.2203, 0.52, 0.6219], ["C", "2i", 0.2209, 0.2277, 0.0084], ["C", "2i", 0.2357, 0.0541, 0.0059], ["C", "2i", 0.2485, 0.5301, 0.9073], ["C", "2i", 0.2578, 0.3449, 0.8965], ["C", "2i", 0.2987, 0.3499, 0.3066], ["C", "2i", 0.2897, 0.9984, 0.8863], ["C", "2i", 0.3061, 0.2853, 0.7765], ["C", "2i", 0.3242, 0.11, 0.7717], ["C", "2i", 0.3803, 0.0401, 0.6467], ["H", "2i", 0.0285, 0.5722, 0.2385], ["H", "2i", 0.098, 0.134, 0.5105], ["H", "2i", 0.1063, 0.5844, 0.9102], ["H", "2i", 0.0923, 0.8383, 0.1224], ["H", "2i", 0.1386, 0.9938, 0.211], ["H", "2i", 0.1808, 0.2746, 0.1005], ["H", "2i", 0.2412, 0.8371, 0.3906], ["H", "2i", 0.2893, 0.5515, 0.9954], ["H", "2i", 0.3025, 0.8635, 0.8817], ["H", "2i", 0.3393, 0.4623, 0.2364], ["H", "2i", 0.2912, 0.9343, 0.6459], ["H", "2i", 0.3724, 0.1358, 0.5647], ["H", "2i", 0.3251, 0.8603, 0.1425], ["H", "2i", 0.3403, 0.2385, 0.2579], ["H", "2i", 0.3419, 0.6013, 0.8252], ["H", "2i", 0.3811, 0.3452, 0.3807], ["H", "2i", 0.471, 0.3897, 0.5964], ["H", "2i", 0.4743, 1.0092, 0.3684], ["N", "2i", 0.2935, 0.6319, 0.5182], ["N", "2i", 0.3438, 0.3999, 0.6611]], "relaxed_in": "r²SCAN+rVV10", "starting_structure": "a measured one from the Crystallography Open Database"}, "values": {"electron_mass_mₑ": 3.9, "electron_masses_by_direction_mₑ": {"at 21° from the normal to the bc plane": 2.9, "at 17° from c": 3.5, "at 13° from the normal to the ac plane": 8.3}, "electron_density_of_states_mass_mₑ": 5.3, "effective_density_of_conduction_states_at_300_K_per_cm3": 3.1e+20, "conduction_bottom_at": "near k = (−0.13, 0.31, 0.09)", "distance_to_the_next_conduction_band_eV": 0.0, "hole_mass_mₑ": 5.1, "hole_masses_by_direction_mₑ": {"at 16° from [01−1]": 2.5, "at 17° from the normal to the bc plane": 8.2, "at 15° from [011]": 16}, "hole_density_of_states_mass_mₑ": 7.1, "effective_density_of_valence_states_at_300_K_per_cm3": 4.7e+20, "valence_top_at": "near k = (0.29, 0.29, 0.49)", "distance_to_the_next_valence_band_eV": 0.09}, "ground_state": {"method": "r²SCAN+rVV10", "program": "dft", "energy_above_hull_meV_per_atom": 115, "magnetic_order": "none"}, "notes_on_the_results": {"notes": ["The remaining notes are on the crystal's structure and ground state.", "Its volume ends 7% smaller than in the measured structure from which it began. The calculation leaves out thermal and zero-point expansion."], "on_the_method": {"known_error": "We have no test on crystals of molecules or on bands as narrow as its electrons' and holes', whose masses depend strongly on the functional, and whose real carriers often hop as small polarons."}}, "run_times": {"this_property": ["r²SCAN+rVV10 single point with band energies, 7 runs (70 atoms, 18 k-points): from 12 s (bands at 2 k-points) to 1.8 min (bands at 303 k-points) on 16 vCPUs, summing to 6.8 min.", "BoltzTraP2, band interpolation and Boltzmann transport (70 atoms, 6 bands, 655 irreducible k-points): 30 s on 4 vCPUs (AMD EPYC).", "Together these used 1.8 vCPU-hours."]}}